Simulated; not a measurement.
{"material": "amorphous Y₂₆Zr₂₆La₂₅Hf₂₃ oxide", "family": "amorphous high-κ oxides", "design": {"base": "Zr", "second": "Hf", "second_percent": 23, "third": "La", "third_percent": 25, "fourth": "Y", "fourth_percent": 26, "nitrogen": 0}, "nominal_atomic_percent": {"Hf": 8.38, "La": 9.11, "O": 63.57, "Y": 9.47, "Zr": 9.47}, "method": "One cell of this glass, which learned potentials quenched from the melt and DFT then relaxed. One cell's values scatter about the glass's. Springs kept the hot anions from pairing. So fast a quench leaves more disorder than a real glass has, and the composition may really crystallise or unmix. VASP then calculated the cells in r²SCAN+rVV10 at one k-point, without spin. A cell counts as relaxed if no force is over 0.15 eV/Å. A learned potential proposes how the ions follow a strain or a field, and directions in which it slides are pinned. That can leave one cell's modulus a fifth too high. The moduli are Voigt's averages, an upper bound. Neighbours are counted within 1.32 times the cation's usual distance to its three nearest anions, and their means are over the cations. The mean bond length averages each kind of bond's median. The formation energy is from the elements' crystals and molecules, whose runs had their own cutoff and k-meshes, with no correction. The electrons' responses are plain r²SCAN's. The spectrum is of independent electrons on a finer mesh, with the empty bands raised by HSE06's shift. Tauc's line is fitted where α is 30,000 to 200,000 per cm, and no gap is given where it ends well below the cells' lowest transitions. The index is at 633 nm, from ε∞ in a finite field, with that spectrum's dispersion.", "check_against_measurements": {"summary": "Against measurements on dense films and bulk glasses of oxides and oxynitrides, this method's mean error, and its root-mean-square error in a change, were: density 1% low and 5% (45 cases); Young's modulus 18% low and 21% (29 cases); index 1% high and 3% (34 cases); dielectric constant κ 3% low and 37% (76 cases); Tauc gap 13% low and 23% (31 cases, and 1 with no value). Over amorphous materials of all sorts, they were 1% high and 2% for 50 bond lengths, and 1% high and 13% for 53 coordination numbers. No formation energy or thermal conductivity was compared.", "properties": {"density": {"bar": "met", "least_change_taken_as_resolved": "12%"}, "Young's modulus": {"bar": "missed, with an error in a change of 21% (23% among films), against a bar of 11% and 64% for predicting no change", "least_change_taken_as_resolved": "26%"}, "refractive index": {"bar": "missed, with an error in a change of 4.1% among films, against a bar of 3.5% and 19% for predicting no change", "least_change_taken_as_resolved": "7%"}, "dielectric constant κ": {"bar": "missed, with an error in a change of 37% (45% among films), against a bar of 15% and 90% for predicting no change", "least_change_taken_as_resolved": "57%"}, "Tauc gap": {"bar": "missed, with an error in a change of 23%, against a bar of 9% and 39% for predicting no change", "least_change_taken_as_resolved": "26%"}, "mean bond length": {"bar": "missed, with an error in a change of 2.7% among films, against a bar of 2% and 22% for predicting no change", "least_change_taken_as_resolved": "4%"}, "mean coordination number": {"bar": "missed, with an error in a change of 13% (15% among films), against a bar of 10% and 69% for predicting no change", "least_change_taken_as_resolved": "17%"}}}, "atoms_in_the_cell": {"Hf": 8, "La": 9, "O": 61, "Y": 9, "Zr": 9}, "density_g_per_cm3": 6.504, "youngs_modulus_gpa": 105.792, "mean_coordination": 6.629, "mean_bond_length_angstrom": 2.28, "formation_energy_ev_per_atom": -3.744, "static_dielectric_constant": 22.598, "refractive_index": 2.08, "tauc_gap_ev": 5.2, "bulk_modulus_gpa": 113.944, "shear_modulus_gpa": 39.32, "electronic_dielectric_constant": 4.195, "hse06_gap_between_levels_at_gamma_ev": 5.155, "failures": [], "structure_from_the_learned_potential": {"cubic_cell_side_angstrom": 11.042, "positions_angstrom": {"Hf": [[4.428, 4.065, 9.988], [7.336, 7.779, 3.335], [4.435, 7.741, 0.875], [1.28, 9.193, 10.41], [10.998, 0.628, 1.455], [7.711, 4.674, 3.839], [5.406, 4.572, 1.946], [4.055, 9.245, 5.415]], "La": [[8.133, 9.564, 0.566], [9.732, 0.017, 8.39], [6.545, 9.436, 8.213], [5.714, 5.042, 6.577], [1.12, 8.071, 6.53], [0.035, 7.145, 2.376], [9.724, 3.796, 7.982], [1.357, 2.147, 9.621], [4.11, 0.553, 0.126]], "O": [[8.526, 2.554, 10.943], [7.97, 7.919, 9.667], [9.873, 1.325, 5.272], [1.359, 4.331, 8.059], [6.151, 4.209, 8.88], [0.723, 9.644, 1.297], [0.311, 0.075, 3.526], [3.831, 3.291, 2.547], [10.794, 3.798, 10.128], [8.396, 2.677, 3.75], [2.443, 10.619, 9.671], [2.032, 1.314, 1.355], [8.902, 7.758, 2.055], [6.197, 8.502, 1.732], [7.721, 9.827, 3.492], [1.544, 5.205, 2.765], [6.596, 6.039, 2.732], [5.399, 0.439, 9.145], [7.584, 4.106, 1.751], [6.306, 6.88, 7.76], [9.965, 6.333, 7.706], [2.555, 4.018, 0.088], [4.106, 6.213, 2.373], [5.291, 5.645, 0.165], [7.895, 4.15, 5.943], [6.214, 1.156, 3.757], [5.833, 3.925, 3.999], [3.71, 2.355, 9.154], [10.979, 0.572, 10.512], [10.767, 6.228, 0.141], [9.769, 4.972, 3.517], [2.15, 9.887, 5.42], [10.359, 8.003, 4.73], [2.495, 7.677, 0.113], [4.613, 10.212, 7.004], [5.486, 2.897, 0.421], [1.462, 2.681, 4.229], [3.702, 5.539, 8.947], [3.994, 10.927, 4.01], [0.97, 7.67, 8.943], [10.719, 3.911, 5.837], [10.26, 9.074, 10.078], [7.821, 10.814, 9.651], [7.97, 10.529, 6.501], [5.402, 8.082, 10.192], [8.456, 5.402, 10.042], [5.514, 2.167, 6.498], [10.865, 10.021, 6.642], [10.827, 2.802, 1.913], [3.491, 7.388, 5.781], [5.563, 8.667, 4.278], [2.775, 1.921, 6.419], [7.78, 6.541, 4.9], [3.913, 9.672, 1.57], [3.56, 4.51, 5.342], [6.234, 0.176, 1.141], [1.237, 5.909, 5.437], [2.084, 7.923, 3.446], [0.209, 1.723, 7.724], [9.076, 0.393, 1.702], [8.289, 2.012, 7.89]], "Y": [[4.317, 2.299, 4.451], [9.826, 6.053, 5.541], [9.483, 10.088, 4.818], [7.001, 1.937, 9.585], [1.742, 5.774, 9.849], [0.966, 0.726, 5.79], [2.158, 10.039, 3.0], [7.468, 1.869, 1.914], [7.635, 1.713, 5.718]], "Zr": [[5.728, 10.345, 2.956], [4.268, 1.116, 7.593], [6.559, 6.387, 9.642], [10.398, 2.941, 4.041], [1.732, 4.004, 6.169], [9.371, 4.247, 0.422], [1.931, 3.383, 1.985], [9.845, 7.13, 9.563], [2.895, 6.19, 4.059]]}}, "structure_relaxed_by_dft": {"cubic_cell_side_angstrom": 11.043, "positions_angstrom": {"Hf": [[4.432, 4.06, 10.007], [7.317, 7.777, 3.323], [4.432, 7.733, 0.875], [1.262, 9.222, 10.408], [11.017, 0.62, 1.459], [7.718, 4.679, 3.833], [5.414, 4.568, 1.95], [4.05, 9.245, 5.409]], "La": [[8.137, 9.565, 0.575], [9.726, 0.02, 8.401], [6.533, 9.427, 8.23], [5.711, 5.02, 6.595], [1.11, 8.066, 6.533], [0.049, 7.141, 2.366], [9.697, 3.796, 7.981], [1.362, 2.156, 9.623], [4.118, 0.544, 0.122]], "O": [[8.521, 2.546, 10.944], [7.954, 7.915, 9.672], [9.872, 1.315, 5.263], [1.382, 4.349, 8.069], [6.16, 4.213, 8.89], [0.721, 9.635, 1.309], [0.325, 0.101, 3.519], [3.838, 3.278, 2.547], [10.776, 3.776, 10.118], [8.401, 2.685, 3.758], [2.467, 10.618, 9.664], [2.033, 1.326, 1.333], [8.911, 7.774, 2.071], [6.195, 8.496, 1.719], [7.712, 9.834, 3.482], [1.555, 5.213, 2.754], [6.622, 6.033, 2.696], [5.389, 0.428, 9.153], [7.596, 4.1, 1.748], [6.303, 6.885, 7.755], [9.974, 6.349, 7.703], [2.562, 4.039, 0.081], [4.124, 6.217, 2.39], [5.275, 5.655, 0.176], [7.896, 4.154, 5.948], [6.216, 1.165, 3.765], [5.833, 3.938, 3.996], [3.718, 2.36, 9.158], [11.024, 0.508, 10.507], [10.773, 6.214, 0.136], [9.78, 4.972, 3.514], [2.147, 9.889, 5.418], [10.366, 8.012, 4.735], [2.491, 7.7, 0.114], [4.618, 10.205, 6.999], [5.486, 2.907, 0.419], [1.469, 2.693, 4.229], [3.745, 5.556, 8.955], [3.998, 10.93, 4.022], [0.963, 7.704, 8.944], [10.71, 3.905, 5.835], [10.236, 9.063, 10.098], [7.807, 10.818, 9.654], [7.968, 10.525, 6.502], [5.384, 8.085, 10.188], [8.454, 5.404, 10.045], [5.509, 2.163, 6.51], [10.867, 10.02, 6.659], [10.836, 2.802, 1.903], [3.498, 7.382, 5.772], [5.557, 8.668, 4.26], [2.762, 1.921, 6.436], [7.774, 6.539, 4.884], [3.922, 9.678, 1.583], [3.558, 4.508, 5.353], [6.245, 0.183, 1.14], [1.225, 5.906, 5.424], [2.098, 7.927, 3.443], [0.197, 1.732, 7.731], [9.093, 0.391, 1.706], [8.277, 2.009, 7.89]], "Y": [[4.319, 2.305, 4.463], [9.822, 6.056, 5.536], [9.469, 10.082, 4.822], [6.991, 1.932, 9.591], [1.768, 5.801, 9.83], [0.956, 0.72, 5.794], [2.165, 10.04, 3.003], [7.486, 1.86, 1.92], [7.638, 1.71, 5.72]], "Zr": [[5.725, 10.353, 2.955], [4.253, 1.102, 7.6], [6.536, 6.385, 9.638], [10.408, 2.94, 4.026], [1.722, 4.002, 6.174], [9.371, 4.249, 0.428], [1.941, 3.389, 1.982], [9.835, 7.123, 9.569], [2.902, 6.189, 4.07]]}}, "run_times": ["melt and quench on the learned potential PET-MAD-S 1.6 (with VASP's single points, to correct its pressure), 6 runs (96 to 99 atoms): 7,397 to 14,167 s each on 4 vCPUs (AMD EPYC).", "r²SCAN+rVV10 relaxation in VASP, 6 runs (96 to 99 atoms): 425 to 1,231 s each on 16 vCPUs (AMD EPYC, Intel Xeon).", "r²SCAN response to a field in VASP, 4 runs (96 to 99 atoms): 2,444 to 4,095 s each on 16 vCPUs (AMD EPYC).", "r²SCAN+rVV10 force constants in VASP, 4 runs (96 to 99 atoms): 714 to 1,857 s each on 16 vCPUs (AMD EPYC, Intel Xeon).", "r²SCAN+rVV10 elastic constants in VASP, 6 runs (96 to 99 atoms): 1,288 to 3,634 s each on 16 vCPUs (AMD EPYC, Intel Xeon).", "HSE06 levels in VASP, 4 runs (96 to 99 atoms): 315 to 527 s each on 16 vCPUs (AMD EPYC, Intel Xeon).", "r²SCAN optical spectrum in VASP, 4 runs (96 to 99 atoms): 710 to 2,157 s each on 16 vCPUs (AMD EPYC, Intel Xeon)."]}